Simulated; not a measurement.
{"formula": "Zr5Pb3Se", "space_group": "P6_3/mcm", "property": "orbital make-up of the electronic states", "method": {"name": "r²SCAN, with Löwdin's projections of the states", "program": "our DFT code", "known_error": "In our tests on 61 crystals, our DFT code and VASP agreed within 0.05 eV on a centre and 1 point on a share nine times in ten, but another choice of orbitals often changes a share by 10 to 60% of itself, and typically moves a centre by 0.1 eV, or by 0.3 for an early metal's d and 0.7 for a metal's p."}, "notes": ["Our DFT code projects the states on free atoms' orbitals, made orthogonal by Löwdin's method, and our own script averages over energy, so counts and shares are approximate.", "A shell's centre is the mean energy of the middle 80% of its filled states, over all its element's atoms, and its marks are the means around their 10% and 90% points. Its count includes its share of the bonds, so a formally empty shell has one too.", "Energies are from the Fermi level, and states are counted down to −17 eV. A shell may have gaps between its marks, so its centre is a mean and needn't be a level. Weight in a distant band can pull a mark far out, and the centre too.", "Densities of states are of both spins, and are converged to about 5%, except beside narrow peaks and in dips. Those at the Fermi level are averaged over about 0.1 eV, so beside a steep edge they take in its tail.", "The rest of the states lies in shells that aren't named, such as most elements' outer s, or in no orbital, as between the atoms. Most metals' empty p shells aren't projected on, so their neighbours' counts and shares take in part of that weight.", "These states are calculated without spin–orbit coupling, which would split Pb 6p and Se 4p."], "structure": {"cell": {"a": 8.714, "c": 6.119}, "sites": [["Zr", "4d", "1/3", "2/3", 0], ["Zr", "6g", 0.261, 0, 0.25], ["Pb", "6g", 0.605, 0, 0.25], ["Se", "2b", 0, 0, 0]], "relaxed_in": "r²SCAN", "starting_structure": "a calculated one from the Open Quantum Materials Database"}, "values": {"filled_shells": {"Zr 4d": {"electrons_per_atom": 3.1, "centre_eV": -2.03, "lower_mark_eV": -6.3, "upper_mark_eV": -0.5}, "Pb 6s": {"electrons_per_atom": 1.4, "centre_eV": -9.45, "lower_mark_eV": -10.3, "upper_mark_eV": -7.2}, "Pb 6p": {"electrons_per_atom": 3.0, "centre_eV": -2.78, "lower_mark_eV": -4.9, "upper_mark_eV": -1.4}, "Se 4p": {"electrons_per_atom": 4.4, "centre_eV": -5.39, "lower_mark_eV": -6.9, "upper_mark_eV": -2.6}}, "states_at_the_fermi_level_per_eV_per_atom": 0.35, "mean_states_per_eV_per_atom_in_ranges_from_the_fermi_level": {"−1.5 to 0 eV": 0.61, "−0.3 to 0 eV": 0.32, "0 to 0.3 eV": 0.44, "0 to 1.5 eV": 0.7}, "shares_at_the_fermi_level_percent": {"Zr 4d": 89, "Pb 6p": 5, "Se 4p": 1, "the rest": 5}, "states_at_the_fermi_level_per_eV_per_atom_of_its_element": {"Zr 4d": 0.57, "Pb 6s": 0.002, "Pb 6p": 0.05, "Se 4p": 0.037}}, "ground_state": {"method": "r²SCAN", "program": "our DFT code", "energy_above_hull_meV_per_atom": 0, "magnetic_order": "none"}, "notes_on_the_results": {"notes": ["Within 1.5 eV of the Fermi level the density of states, per eV and atom and averaged over about 0.1 eV, is highest (1.23) at +1.40 eV. Within 1.5 eV of the Fermi level it is lowest (0.30) at −0.15 eV."]}, "run_times": {"this_property": ["Our DFT code, r²SCAN single point with density of states (18 atoms, 150 k-points, 891-point k-mesh for the density of states): 33 s on 16 vCPUs (AMD EPYC)."]}}